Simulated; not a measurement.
{"formula": "ZnInAsSe", "space_group": "R3m", "property": "Seebeck coefficient against doping and temperature", "of": {"carriers": "electrons"}, "method": {"name": "Boltzmann equation at a constant relaxation time, on r²SCAN's bands with spin–orbit coupling and without rVV10", "program": "The DFT code and BoltzTraP2 26.3.1", "known_error": "In our tests on 18 doped crystals with gaps under 1 eV in r²SCAN, it missed 76 measured coefficients by 24 μV/K in the median, and nine in ten by under 100."}, "notes": ["BoltzTraP2 interpolated the bands from 151 k-points that symmetry leaves distinct, and misses further points near the edges by about 2 meV.", "The undoped values hang on the gap, and the coefficient above all on the assumption that electrons and holes have the same relaxation time. At 300 and 600 K they hold only for a perfect crystal, since a real one's defects can outnumber so few carriers. At 300 K the coefficient can be tens of μV/K off, since the sums count no state over 18 kT from the Fermi level.", "Each mass is that of one parabolic band with as many electrons and the same conductivity or Seebeck coefficient. Those are of the electrons alone, and count the undoped crystal's own among them.", "The values without an axis are for grains of all orientations side by side.", "While one sign of carrier conducts, the coefficient depends on how the relaxation time changes with energy, and not on its length. The second set of values has scattering in proportion to the density of states, which in doped crystals missed measurements by more, nearly always falling short, and sometimes had the wrong sign.", "The highest power factor is sought among the dopings of 10¹⁷ to 10²¹ per cm³ that give the coefficient the carriers' own sign, and leave the Fermi level within 0.5 eV of the gap.", "Doping only moves the Fermi level in the static crystal's bands, which is crude at 10²¹ per cm³. Phonon drag and polarons are left out, and whether the crystal can be so doped or so heated isn't calculated."], "caution": "Some of these results are doubtful; see the notes after them.", "values": {"net_doping_per_cm3": [1e+18, 1e+19, 1e+20, 1e+21], "seebeck_coefficient_microvolt_per_K": {"300 K": [-167, -54, null, null], "600 K": [-257, -105, null, null], "900 K": [-282, -149, null, null]}, "seebeck_coefficient_with_scattering_by_density_of_states_microvolt_per_K": {"300 K": [-114, -18, null, null], "600 K": [-191, -47, null, null], "900 K": [-232, -78, null, null]}, "seebeck_coefficient_by_axis_microvolt_per_K": {"a": {"300 K": [-166, -53, null, null], "600 K": [-256, -104, null, null], "900 K": [-272, -148, null, null]}, "c": {"300 K": [-170, -56, null, null], "600 K": [-262, -108, null, null], "900 K": [-306, -153, null, null]}}, "conductivity_over_relaxation_time_1e18_per_ohm_m_s": {"300 K": [0.34, 2.6, null, null], "600 K": [0.3, 2.4, null, null], "900 K": [0.31, 2.3, null, null]}, "conductivity_over_relaxation_time_by_axis_1e18_per_ohm_m_s": {"a": {"300 K": [0.37, 2.7, null, null], "600 K": [0.32, 2.5, null, null], "900 K": [0.32, 2.3, null, null]}, "c": {"300 K": [0.3, 2.4, null, null], "600 K": [0.27, 2.2, null, null], "900 K": [0.27, 2.1, null, null]}}, "undoped_seebeck_coefficient_microvolt_per_K": {"300 K": -534, "600 K": -319, "900 K": -222}, "undoped_seebeck_coefficient_with_scattering_by_density_of_states_microvolt_per_K": {"300 K": -894, "600 K": -461, "900 K": -306}, "undoped_seebeck_coefficient_by_axis_microvolt_per_K": {"a": {"300 K": -416, "600 K": -259, "900 K": -176}, "c": {"300 K": -920, "600 K": -494, "900 K": -351}}, "undoped_conductivity_over_relaxation_time_1e18_per_ohm_m_s": {"300 K": 2.1e-05, "600 K": 0.012, "900 K": 0.13}, "undoped_conductivity_over_relaxation_time_by_axis_1e18_per_ohm_m_s": {"a": {"300 K": 2.4e-05, "600 K": 0.014, "900 K": 0.15}, "c": {"300 K": 1.4e-05, "600 K": 0.0092, "900 K": 0.11}}, "undoped_carriers_of_each_sign_per_cm3": {"300 K": 44000000000000.0, "600 K": 3.2e+16, "900 K": 4.2e+17}, "fermi_level_above_the_conduction_band_bottom_eV": {"300 K": [0.04, 0.19, null, null], "600 K": [-0.01, 0.17, null, null], "900 K": [-0.07, 0.14, null, null]}, "conductivity_mass_in_electron_masses": {"300 K": [0.082, 0.11, null, null], "600 K": [0.094, 0.12, null, null], "900 K": [0.11, 0.13, null, null]}, "seebeck_mass_in_electron_masses": {"300 K": [0.072, 0.085, null, null], "600 K": [0.078, 0.089, null, null], "900 K": [0.085, 0.094, null, null]}, "highest_power_factor_over_relaxation_time_1e10_W_per_m_K2_s": {"300 K": 0.99, "600 K": 2.7, "900 K": 5.1}, "doping_at_that_power_factor_per_cm3": {"300 K": 2e+18, "600 K": 6e+18, "900 K": 2e+19}, "seebeck_coefficient_at_that_power_factor_microvolt_per_K": {"300 K": -137, "600 K": -131, "900 K": -124}, "gap_of_these_bands_eV": 0.54}, "structure": {"cell": {"a": 4.174, "c": 20.265}, "sites": [["Zn", "3a", 0, 0, 0], ["In", "3a", 0, 0, 0.4972], ["As", "3a", 0, 0, 0.1194], ["Se", "3a", 0, 0, 0.6281]], "relaxed_in": "r²SCAN+rVV10", "starting_structure": "a calculated one from the Alexandria database"}, "ground_state": {"method": "r²SCAN+rVV10", "program": "dft", "energy_above_hull_meV_per_atom": 49, "magnetic_order": "none"}, "notes_on_the_results": {"notes": ["The undoped crystal's own electrons and holes change the coefficient by 10 μV/K or more up to 10¹⁸ per cm³ at 900 K, and the second set's often at heavier doping and lower temperature too. Those values hang on the gap, and on giving electrons and holes the same relaxation time. r²SCAN usually makes a gap too narrow. HSE06 gives these bands a gap of 0.90 eV.", "The bands have a gap of 0.54 eV, against a gap of 0.66 eV without spin–orbit coupling.", "Within 0.3 eV of their bottom, the conduction bands have minima at Γ (one valley).", "A null Seebeck coefficient at one doping is where the Fermi level would lie over 0.5 eV beyond the gap, which wasn't calculated.", "The remaining notes are on the crystal's structure and ground state.", "At its size, the gap in r²SCAN+rVV10 is typically 20 to 40% too narrow, by our tests, and can be under half the real one."]}, "run_times": {"this_property": ["r²SCAN single point, 2 runs (4 atoms): 3 s (108 k-points) and 7 s (392 k-points) on 4 vCPUs.", "r²SCAN single point with band energies, 4 runs (4 atoms, 256 k-points): from 4 s (bands at 12 k-points) to 13 s (bands at 19 k-points) on 4 vCPUs, summing to 38 s.", "r²SCAN+SOC single point with band energies, 4 runs (4 atoms, 196 k-points): from 17 s (bands at 20 k-points) to 28 s (bands at 56 k-points) on 4 vCPUs (AMD EPYC), summing to 94 s.", "BoltzTraP2, band interpolation and Boltzmann transport (4 atoms, 8 bands, 151 irreducible k-points): 17 s on 4 vCPUs (AMD EPYC).", "BoltzTraP2, band interpolation and search for valleys (4 atoms, 8 bands, 151 irreducible k-points): 17 s on 4 vCPUs (AMD EPYC).", "Together these used 12 vCPU-minutes."]}}